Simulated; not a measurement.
{"formula": "KLi3Fe(C2O4)3", "space_group": "C2/c", "property": "effective masses", "method": {"name": "r²SCAN+U without spin–orbit coupling or phonons, as the bare bands' conductivity masses, averaged over each edge's carriers at 300 K", "program": "The DFT code and BoltzTraP2 26.3.1"}, "notes": ["A carrier's mass is the harmonic mean over directions.", "The distance to the next band is the least at one k-point, among the states within 0.1 eV of the edge.", "A density-of-states mass is that of one band with both spins which would hold as many carriers.", "The moments are held in their order, which a real crystal may have lost at 300 K. Another order, even of nearly the same energy, can halve or double a heavy mass.", "Values are capped at 50 mₑ. A heavier mass is only rough, and the interpolation's noise can make it far too light.", "These masses can depend strongly on the U, and with the same U two codes differed by a quarter in one of our tests. Real carriers in such a crystal may hop as small polarons, which are left out.", "Coordinates of k are in the reciprocal axes of the conventional cell.", "The remaining notes are on the crystal's structure and ground state.", "The crystal's structure is within 0.1 Å of space group R-3c.", "In our tests on oxides, the gap in r²SCAN with a U missed measured ones by 0.5 eV on average, and was about as often too wide as too narrow.", "r²SCAN+U can choose the wrong magnetic order, or give one to a crystal that really has none.", "With a U, an order of the d orbitals can distort a crystal far more than it really does."], "caution": "Some of these results are doubtful; see the notes after them.", "values": {"electron_mass_mₑ": 9.0, "electron_masses_by_direction_mₑ": {"at 4° from c": 5.2, "at 4° from the normal to the bc plane": 13, "along b": 15}, "electron_density_of_states_mass_mₑ": 6.7, "effective_density_of_conduction_states_at_300_K_per_cm3": 4.4e+20, "conduction_bottom_at": "Γ", "distance_to_the_next_conduction_band_of_its_spin_eV": 0.0, "distance_to_the_conduction_bottom_of_the_other_spin_eV": 0.02, "hole_mass_mₑ": "over 50", "hole_masses_by_direction_mₑ": {"at 3° from c": "over 50", "across that direction": "over 50"}, "hole_density_of_states_mass_mₑ": 22, "effective_density_of_valence_states_at_300_K_per_cm3": 2.5e+21, "valence_top_at": "zone-boundary point k = (1, 0, 0)", "distance_to_the_next_valence_band_of_its_spin_eV": 0.0, "distance_to_the_valence_top_of_the_other_spin_eV": 1.1}, "structure": {"cell": {"a": 11.989, "b": 11.358, "c": 8.3, "beta": 94.59}, "sites": [["K", "4c", 0.25, 0.25, 0], ["Li", "4e", 0, 0.7216, 0.25], ["Li", "8f", 0.2342, 0.0144, 0.719], ["Fe", "4e", 0, 0.2506, 0.25], ["C", "8f", 0.0645, 0.4951, 0.2568], ["C", "8f", 0.0918, 0.1628, 0.5577], ["C", "8f", 0.1501, 0.0927, 0.4292], ["O", "8f", 0.0129, 0.2307, 0.5074], ["O", "8f", 0.1118, 0.3958, 0.2484], ["O", "8f", 0.1142, 0.4091, 0.7749], ["O", "8f", 0.1253, 0.1486, 0.7024], ["O", "8f", 0.1295, 0.1234, 0.283], ["O", "8f", 0.2137, 0.0107, 0.4755]], "relaxed_in": "r²SCAN+U (U = 2.5 eV on Fe)", "starting_structure": "a calculated one from the Materials Cloud three-dimensional crystals database, as copied in the data set Massive Atomic Diversity"}, "ground_state": {"method": "r²SCAN+U", "program": "dft", "energy_above_hull_meV_per_atom": 61, "magnetic_order": "ferromagnetic", "kind_of_order_is_decided_in_this_method": false}, "notes_on_the_results": {"notes": ["Holes, whose edge lies at the zone-boundary point k = (1, 0, 0): 360 mₑ at 3° from c and 1200 across that direction, with a harmonic mean of 680. Their density-of-states mass, that of one band with both spins which would hold as many carriers as all their valleys do, is 21.7 mₑ. At the edge's own wavevector, the next band of its spin lies 0.02 eV lower. Among the states within 0.1 eV of the edge, that vertical distance falls to zero. The other spin's edge lies about 1.10 eV lower.", "HSE06 puts the valence top at Γ, so the holes' masses may differ from these.", "The remaining notes are on the crystal's structure and ground state.", "The crystal's relaxation began in space group R-3c with 46 atoms in the primitive cell, and didn't keep that symmetry.", "The magnetic order is undecided, since the lowest states are too close to rank with confidence. The spins lie 7.0 Å or more apart and hardly couple, so they would be paramagnetic at all but the lowest temperatures."], "on_the_method": {"known_error": "We have no test on magnets or on bands as narrow as its electrons' and holes', whose masses depend strongly on the functional and the U, and whose real carriers often hop as small polarons."}}, "run_times": {"this_property": ["r²SCAN+U single point with band energies, 6 runs (46 atoms, 96 k-points, spin-polarised): from 44 s (bands at 1 k-point) to 2.9 min (bands at 320 k-points) on 16 vCPUs (AMD EPYC), summing to 12 min.", "BoltzTraP2, band interpolation and Boltzmann transport (46 atoms, 14 bands, 385 irreducible k-points): 5 s on 4 vCPUs (AMD EPYC).", "Together these used 3.2 vCPU-hours."]}}